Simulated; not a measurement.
{"formula": "MgNi4Ga8", "space_group": "I4/mmm", "property": "relaxed structure and formation energy", "method": {"name": "r²SCAN", "program": "dft", "known_error": "On alloys and other crystals with few anions or none in our tests, it missed measured formation enthalpies by 0.05 eV per atom and volumes by 1.5% on average. Its competing phases and elements may have used any of our builds. Put on one zero, their energies agreed within 0.13 meV per atom in nine of ten, but about one magnetic run in fifty ended in another state."}, "notes": ["A learned potential took the relaxation's first steps, and DFT finished it. No distortion of lower symmetry was looked for, except any that an order of spins or orbitals brings, so the crystal may be unstable against one.", "The hull is built from a list of measured and predicted phases of these elements, in the same method. Most of those were relaxed by a learned potential and then loosely by DFT, which in a few left the potential's cell as it was.", "In our tests the cohesive energies of 22 transition metals missed by 0.4 eV per atom on average, and a compound carries its elements' errors in proportion.", "The states at the Fermi level are averaged over about 0.1 eV.", "A label such as Ga1 counts that element's sites, in the structure's order.", "The formation energy is relative to hcp Mg, ferromagnetic fcc Ni and α-Ga.", "Our list of phases has no other structure of this formula, so none was compared."], "values": {"formation_energy_eV_per_atom": -0.272, "energy_above_hull_meV_per_atom": 90, "cohesive_energy_eV_per_atom": 3.58, "band_gap_eV": 0.0, "states_at_fermi_level_per_eV_per_atom": 0.37, "unenhanced_sommerfeld_coefficient_mJ_per_K2_per_mol_of_atoms": 0.88, "density_g_per_cm3": 7.49, "volume_Å3_per_atom": 13.92, "magnetic_order": "none", "dimensions_of_bonding": 3, "is_polar": false, "nearest_neighbours_Å": {"Ni–Ga": 2.47, "Mg–Ga": 2.82}, "neighbours": {"Mg": "12 Ga (4 at 2.82 and 8 at 3.19 Å) and 8 Ni at 3.23 Å", "Ni": "8 Ga (4 at 2.47 and 4 at 2.57 Å), 2 Ni at 2.58 Å and 2 Mg at 3.23 Å [distorted icosahedron]", "Ga1": "4 Ni at 2.57 Å, 9 Ga (5 at 2.68 to 2.74 and 4 at 3.22 Å) and 1 Mg at 2.82 Å", "Ga2": "4 Ni at 2.47 Å, 6 Ga (2 at 2.66, 2 at 2.68 and 2 at 2.74 Å) and 2 Mg at 3.19 Å [distorted icosahedron]"}, "lowest_mixture_of_other_formulas": [{"formula": "Ni2Ga3", "space_group": "P-3m1", "share_of_atoms": 0.769, "formation_energy_eV_per_atom": -0.426, "structure_is_from": "the Materials Project"}, {"formula": "MgGa2", "space_group": "P6_3/mmc", "share_of_atoms": 0.231, "formation_energy_eV_per_atom": -0.149, "structure_is_from": "the Materials Project"}], "energy_above_that_mixture_meV_per_atom": 90}, "structure": {"cell": {"a": 8.381, "c": 5.155}, "sites": [["Mg", "2a", 0, 0, 0], ["Ni", "8f", 0.25, 0.25, 0.25], ["Ga", "8i", 0.337, 0, 0], ["Ga", "8j", 0.2755, 0.5, 0]], "relaxed_in": "r²SCAN", "before_relaxation": {"source": "a guess, made by putting other elements into a known structure and scaling its cell", "space_group": "I4/mmm", "cell": {"a": 8.564, "c": 5.14}, "sites": [["Mg", "2a", 0, 0, 0], ["Ni", "8f", 0.25, 0.25, 0.25], ["Ga", "8i", 0.3424, 0, 0], ["Ga", "8j", 0.2764, 0.5, 0]]}}, "notes_on_the_results": {"notes": ["No lower state came from starting with parallel or opposed spins."]}, "run_times": {"relaxation_and_ground_state": ["The learned potential PET-OMat, first guess at the structure, which DFT may not use (13 atoms): 7 s on 4 vCPUs (AMD EPYC).", "r²SCAN single point, 8 runs (13 atoms): from 8 s (180 k-points, light settings) to 23 s (180 k-points, spin-polarised, light settings) on 4 vCPUs (AMD EPYC), summing to 1.9 min.", "r²SCAN single point, 4 runs (spin-polarised, light settings): from 11 s (13 atoms, 180 k-points) to 28 s (26 atoms, 128 k-points) on 16 vCPUs (AMD EPYC), summing to 62 s.", "r²SCAN relaxation (13 atoms, 256 k-points, 5 steps): 8 s on 16 vCPUs (AMD EPYC).", "r²SCAN single point with band energies (13 atoms, 256 k-points, bands at 139 k-points): 13 s on 16 vCPUs (AMD EPYC).", "Together these used 30 vCPU-minutes."]}}